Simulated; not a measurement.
{"formula": "AuAl", "space_group": "Pnma", "property": "relaxed structure and formation energy", "method": {"name": "r²SCAN", "program": "our DFT code", "known_error": "On alloys and other crystals with few anions or none in our tests, it missed measured formation enthalpies by 0.05 eV per atom and volumes by 1.5% on average. Its competing phases and elements may have used any of our builds. Put on one zero, their energies agreed within 0.13 meV per atom in nine of ten, but about one magnetic run in fifty ended in another state."}, "notes": ["A learned potential took the relaxation's first steps, and DFT finished it. No distortion of lower symmetry was looked for, except any that an order of spins or orbitals brings, so the crystal may be unstable against one.", "The values with spin–orbit coupling rest on a further run, with no atom moved. All the others leave it out. In our tests on six compounds, our DFT code and VASP differed by 0.01 eV per atom on average in the coupling's effect on the formation energy.", "The hull is built from a list of measured and predicted phases of these elements, in the same method. Most of those were relaxed by a learned potential and then loosely by DFT, which in a few left the potential's cell as it was.", "In our tests the cohesive energies of 22 transition metals missed by 0.4 eV per atom on average, and a compound carries its elements' errors in proportion.", "The states at the Fermi level are averaged over about 0.1 eV.", "The formation energy is relative to fcc Au and fcc Al."], "structure": {"cell": {"a": 6.195, "b": 3.568, "c": 6.247}, "sites": [["Au", "4c", 0.0076, 0.25, 0.1875], ["Al", "4c", 0.1767, 0.25, 0.5737]], "relaxed_in": "r²SCAN", "before_relaxation": {"source": "a calculated one from the Alexandria database", "space_group": "Pnma", "cell": {"a": 6.07, "b": 3.688, "c": 6.323}, "sites": [["Au", "4c", 0.0095, 0.25, 0.1876], ["Al", "4c", 0.1758, 0.25, 0.5778]]}}, "values": {"formation_energy_eV_per_atom": -0.404, "energy_above_hull_meV_per_atom": 5, "cohesive_energy_eV_per_atom": 3.91, "band_gap_eV": 0.0, "states_at_fermi_level_per_eV_per_atom": 0.23, "unenhanced_sommerfeld_coefficient_mJ_per_K2_per_mol_of_atoms": 0.55, "density_g_per_cm3": 10.77, "volume_Å3_per_atom": 17.26, "magnetic_order": "none", "formation_energy_with_spin_orbit_eV_per_atom": -0.436, "band_gap_with_spin_orbit_eV": 0.0, "states_at_fermi_level_with_spin_orbit_per_eV_per_atom": 0.24, "dimensions_of_bonding": 3, "is_polar": false, "nearest_neighbours_Å": {"Au–Al": 2.59}, "neighbours": {"Au": "6 Al at 2.59 to 2.74 Å and 2 Au at 2.95 Å", "Al": "6 Au at 2.59 to 2.74 Å and 2 Al at 2.97 Å"}, "lowest_mixture_of_other_formulas": [{"formula": "Au7Al4", "space_group": "P2_1/m", "share_of_atoms": 0.55, "formation_energy_eV_per_atom": -0.349, "structure_is_from": "our own calculations"}, {"formula": "AuAl2", "space_group": "Fm-3m", "share_of_atoms": 0.45, "formation_energy_eV_per_atom": -0.483, "structure_is_from": "the Materials Project"}], "energy_above_that_mixture_meV_per_atom": 5}, "measured": ["Measured on AuAl (phase not stated): band gap 0 eV (metallic, no gap).", "Measured on AuAl (monoclinic B31, P21/m): density 10.7 g/cm³.", "Measured on AuAl (distorted MnP (B31) type, P21/m): density 11 g/cm³ (X-ray density, Guinier X-ray diffraction).", "Measured on AlAu (phase not stated): formation enthalpy -77.4 kJ/mol, or -0.401 eV/atom (assumed ordered).", "Measured on AuAl (phase not stated): formation enthalpy -18.5 kcal/mol (298 K).", "Measured on AlAu (phase not stated): formation enthalpy -77.4 kJ/mol (assumed ordered)."], "notes_on_the_results": {"notes": ["Another structure of this formula, one from the Materials Project in space group P2_1/m, is level with the crystal, and has nearly the same volume.", "The relaxed crystal is itself among the listed phases, one built by analogy with a form of AuGa.", "No lower state came from starting with parallel spins."]}, "run_times": {"relaxation_and_ground_state": ["The learned potential PET-MAD, first guess at the structure, which DFT may not use (8 atoms): 10 s on 4 vCPUs (AMD EPYC).", "Our DFT code, r²SCAN single point, 5 runs (8 atoms): from 8 s (60 k-points, spin-polarised) to 17 s (648 k-points) on 4 vCPUs (AMD EPYC), summing to 57 s.", "Our DFT code, r²SCAN relaxation, 2 runs (8 atoms): 7 s (270 k-points, 5 steps) and 13 s (648 k-points, 7 steps) on 16 vCPUs (AMD EPYC).", "Our DFT code, r²SCAN single point with band energies (8 atoms, 350 k-points, bands at 280 k-points): 6 s on 16 vCPUs (AMD EPYC).", "Our DFT code, r²SCAN single point with density of states (8 atoms, 128 k-points, 1,024-point k-mesh for the density of states): 11 s on 4 vCPUs (AMD EPYC).", "Our DFT code, r²SCAN+SOC single point with density of states (8 atoms, 128 k-points, 1,024-point k-mesh for the density of states): 15 s on 16 vCPUs (AMD EPYC).", "Together these used 16 vCPU-minutes."]}}